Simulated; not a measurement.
{"formula": "Sc4CoSe", "space_group": "Pnma", "property": "orbital make-up of the electronic states", "method": {"name": "r²SCAN, with Löwdin's projections of the states", "program": "our DFT code", "known_error": "In our tests on 61 crystals, our DFT code and VASP agreed within 0.05 eV on a centre and 1 point on a share nine times in ten, but another choice of orbitals often changes a share by 10 to 60% of itself, and typically moves a centre by 0.1 eV, or by 0.3 for an early metal's d and 0.7 for a metal's p."}, "notes": ["Our DFT code projects the states on free atoms' orbitals, made orthogonal by Löwdin's method, and our own script averages over energy, so counts and shares are approximate.", "A shell's centre is the mean energy of the middle 80% of its filled states, over all its element's atoms, and its marks are the means around their 10% and 90% points. Its count includes its share of the bonds, so a formally empty shell has one too.", "Energies are from the Fermi level, and states are counted down to −12 eV, or −17 for Sc 3d and Se 4p. A shell may have gaps between its marks, so its centre is a mean and needn't be a level. Weight in a distant band can pull a mark far out, and the centre too.", "Densities of states are of both spins, and are converged to about 5%, except beside narrow peaks and in dips. Those at the Fermi level are averaged over about 0.1 eV, so beside a steep edge they take in its tail.", "The rest of the states lies in shells that aren't named, such as most elements' outer s, or in no orbital, as between the atoms. Most metals' empty p shells aren't projected on, so their neighbours' counts and shares take in part of that weight.", "The d shell of Sc is wide enough to take in part of the neighbours' states, so its weight in the filled states and at the Fermi level can be too high.", "These states are calculated without spin–orbit coupling, which would split Se 4p."], "caution": "The crystal's structure or ground state is in some doubt; see the notes after the results.", "structure": {"cell": {"a": 7.28, "b": 3.672, "c": 17.396}, "sites": [["Sc", "4c", 0.0006, 0.25, 0.0687], ["Sc", "4c", 0.0422, 0.25, 0.7836], ["Sc", "4c", 0.1388, 0.25, 0.5492], ["Sc", "4c", 0.1425, 0.25, 0.3517], ["Co", "4c", 0.255, 0.25, 0.9474], ["Se", "4c", 0.2577, 0.25, 0.1918]], "relaxed_in": "r²SCAN", "starting_structure": "a calculated one from the Alexandria database"}, "values": {"filled_shells": {"Sc 3d": {"electrons_per_atom": 1.9, "centre_eV": -1.5, "lower_mark_eV": -4.4, "upper_mark_eV": -0.2}, "Co 3d": {"electrons_per_atom": 8.0, "centre_eV": -1.81, "lower_mark_eV": -2.3, "upper_mark_eV": -1.0}, "Se 4p": {"electrons_per_atom": 4.7, "centre_eV": -4.93, "lower_mark_eV": -6.0, "upper_mark_eV": -3.1}}, "states_at_the_fermi_level_per_eV_per_atom": 0.67, "mean_states_per_eV_per_atom_in_ranges_from_the_fermi_level": {"−1.5 to 0 eV": 0.77, "−0.3 to 0 eV": 0.93, "0 to 0.3 eV": 0.73, "0 to 1.5 eV": 0.97}, "shares_at_the_fermi_level_percent": {"Sc 3d": 74, "Co 3d": 10, "Se 4p": 1, "the rest": 16}, "states_at_the_fermi_level_per_eV_per_atom_of_its_element": {"Sc 3d": 0.75, "Co 3d": 0.39, "Se 4p": 0.028}}, "ground_state": {"method": "r²SCAN", "program": "our DFT code", "energy_above_hull_meV_per_atom": 56, "magnetic_order": "antiferromagnetic", "kind_of_order_is_decided_in_this_method": false}, "notes_on_the_results": {"notes": ["Within 1.5 eV of the Fermi level the density of states, per eV and atom and averaged over about 0.1 eV, is highest (1.28) at the lower end of that range. Within 1.5 eV of the Fermi level it is lowest (0.51) at −0.85 eV.", "The remaining notes are on the crystal's structure and ground state.", "The magnetic order is undecided, since the lowest states are too close to rank with confidence. DFT often gives a metal weak moments that the real one lacks, so this one's may not be real."]}, "run_times": {"this_property": ["Our DFT code, r²SCAN single point with density of states (24 atoms, 150 k-points, 648-point k-mesh for the density of states, spin-polarised): 19 min on 16 vCPUs (Intel Xeon)."]}}